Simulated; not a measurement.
{"subject": "Diffusion of Br along the coincidence interface of Mo(001) with TiN(001)", "series": ["Solutes and the host's own atoms diffusing along the coincidence interface of Mo(001) with TiN(001), in which the moving element changes", "Diffusion of Br along interfaces of Mo (bcc), in which the liner or cap changes"], "method": "Plane-wave PAW r²SCAN, at a cutoff of 510 eV, with no spin–orbit coupling, zero-point energy, tunnelling or entropy. The periodic cell has 146 sites and one defect, 8.9 Å from its images. Its size is fixed, as are the atoms at its second interface, 15.0 Å away through the Mo and 8.6 Å on the other side. The perfect crystal's cell has 128 sites, and meshes that are about as dense. A learned potential proposed the defect's forms and the hops between them, some of several atoms at once, from 4.5 Å into the Mo, where heights are negative, to 1.0 Å beyond the interface. The guest wasn't tried on the sites of the TiN or inside that, where it may lie lower. An optimiser of ours then relaxed on r²SCAN's forces the forms that might be lowest, and the forms and saddles of the lowest routes, aiming at 0.03 eV/Å, on 5 k-points and with a Gaussian smearing of 0.25 eV. Those runs had no spin. It passed by those of the host's hops that the potential, corrected by the case's DFT results, put about 0.3 eV or more under their route's top. For some lesser hop it found only a path that stays under the route's top, and no saddle. Hops in which atoms pass from site to site in a ring round the cell were left out. Each relaxed hop was traced from end to end, in steps that move no atom by more than about 1 Å, so a short one may have no points but its ends and its top. No frequencies were calculated. Each energy is a single point on 33 k-points, with a search for lower electronic states, extrapolated from a smearing of 0.15 eV. There the program solves a few k-points and interpolates to the rest, and the search's trials take a coarser mesh. The other methods are such single points on r²SCAN's deciding structures, on 33 k-points, scaled to their own volume of Mo: PBEsol (480 eV, lengths × 0.9932) and RPBE (480 eV, lengths × 1.008). Lengths, charges and moments are r²SCAN's. A route is a chain of hops that carries Br on without end, at least partly along the named direction, and its migration barrier is its highest point over that defect's lowest form. A guest and its vacancy or extra atom travel together, within about half the cell's width, so routes on which they part are left out. Each activation energy counts from the lowest state in its own cell, so where the interface binds the mover it can have a higher one than the crystal and still carry more. An activation energy adds the cost of forming that defect from the lowest state of Br in the same cell, with the host's atoms taken from or given to the perfect crystal.", "known_errors": "In random cases without a gap, a second search, twice as hard and on another potential, changed the easiest direction's value by 0.03 eV on average (2% of the mean value), and by over 0.1 eV in 4 of 32, and the other direction's by 0.02 eV on average (1% of the mean value), and by over 0.1 eV in 3 of 32. In tests, mostly of metals' grain boundaries, a new search in a cell of about twice the area changed the easiest direction's value by 0.15 eV on average (8% of the mean value), and by over 0.1 eV in 7 of 12, and the other direction's by 0.13 eV on average (6% of the mean value), and by over 0.1 eV in 3 of 11. One ordered boundary or interface at 0 K isn't a real one, which is more disordered and has many routes.", "lab_check": "This sort missed its lab check, of activation energies along wires' interfaces. Differences between liners or caps were off by 0.39 eV, or 128% of their measured size. Real liners and caps are often amorphous, and ours are crystals.", "clean_interface": {"method": "r²SCAN", "surface_cells_of_wire_and_partner": [8, 9], "angle_between_their_shortest_lattice_vectors_deg": 45.0, "wire_strain_percent": 0, "partner_principal_strains_percent": [-0.7, -0.7], "wire_thickness_A": 15.0, "partner_thickness_A": 8.7, "wire_atoms_in_a_full_layer": 8, "wire_atoms_added_at_the_interface": 2, "wires_outer_layers": [{"atoms": 10, "spacing_from_the_partners_first_layer_A": 2.23}], "pairs_across_the_interface": {"Mo-N": {"shortest_A": 2.03, "within_2.7_A": {"pairs_per_nm2": 11.3, "mean_A": 2.19}}, "Mo-Ti": {"shortest_A": 2.56, "within_3.77_A": {"pairs_per_nm2": 46.6, "mean_A": 3.04}}}, "work_of_separation_J_m2": 2.38, "parted_face": "The faces keep the interface's own arrangement or number of atoms, so they aren't both perfect.", "work_of_adhesion_against_a_perfect_face_J_m2": 2.26, "work_of_parting_one_layer_within_the_wire_J_m2": 4.89, "found_by": "learned potentials' searches over translations and the number of the wire's atoms, with the lowest forms relaxed in r²SCAN. The orientation and termination were chosen, and the interface was kept sharp."}, "doubts": ["Some of these results are doubtful; see the notes after them."], "in_the_perfect_crystal": [{"defect": "Br on a site", "searched": {"PET-MAD": {"starts": 5, "forms": 1}, "r²SCAN": {"forms": 1}}, "forms": [{"form": "A", "Br": {"neighbours_A": {"Mo": [2.75, 2.75, 2.75, 2.75, 2.75, 2.75, 2.75, 2.76, 3.2, 3.2, 3.2, 3.2, 3.2, 3.2]}, "next_atom_beyond_those_A": 4.45, "Voronoi_volume_A3": 16.1, "from_the_nearest_Mo_site_A": 0.0, "Bader_charge_e": -0.71}, "over_the_lowest_form_eV": {"r²SCAN": 0.0}}], "lowest_form_over_the_lowest_state_of_Br_here_eV": {"r²SCAN": 0.0, "PBEsol": 0.0, "RPBE": 0.0}}, {"defect": "Br in place of Mo, with one Mo vacancy", "searched": {"PET-MAD": {"starts": 25, "forms": 6, "paths": 17}, "r²SCAN": {"forms": 2, "paths": 1}}, "forms": [{"form": "A", "Br": {"neighbours_A": {"Mo": [2.66, 2.67, 2.67, 2.67, 2.67, 2.68]}, "next_atom_beyond_those_A": 3.44, "Voronoi_volume_A3": 19.8, "from_the_nearest_Mo_site_A": 1.34, "Bader_charge_e": -0.66}, "emptiest_Mo_site_before_it_was_emptied": {"neighbours_A": {"Mo": [2.73, 2.73, 2.73, 2.73, 2.73, 2.73, 2.73, 2.73, 3.15, 3.15, 3.15, 3.15, 3.15, 3.15]}, "next_atom_beyond_those_A": 4.46, "Voronoi_volume_A3": 15.6}, "nearest_atom_to_that_site_now_A": 1.38, "Br_to_that_A": 1.38, "over_the_lowest_form_eV": {"r²SCAN": 0.0}}, {"form": "B", "Br": {"neighbours_A": {"Mo": [2.68, 2.69, 2.74, 2.75, 2.77, 2.77, 2.84, 2.85, 3.11, 3.13, 3.19, 3.2, 3.26, 3.28]}, "next_atom_beyond_those_A": 4.39, "Voronoi_volume_A3": 16.2, "from_the_nearest_Mo_site_A": 0.11, "Bader_charge_e": -0.71}, "emptiest_Mo_site_before_it_was_emptied": {"neighbours_A": {"Mo": [2.73, 2.73, 2.73, 2.73, 2.73, 2.73, 2.73, 2.73, 3.15, 3.15, 3.15, 3.15, 3.15, 3.15]}, "next_atom_beyond_those_A": 4.46, "Voronoi_volume_A3": 15.6}, "nearest_atom_to_that_site_now_A": 2.7, "Br_to_that_A": 4.35, "over_the_lowest_form_eV": {"r²SCAN": 1.41}}], "lowest_form_over_the_lowest_state_of_Br_here_eV": {"r²SCAN": 1.67, "PBEsol": 1.96, "RPBE": 1.62}, "main_hops": [{"hop": 1, "between_forms": ["A", "B"], "atoms_that_move_A": [["Mo", 2.73], ["Br", 1.29]], "Br_at_the_top": {"neighbours_A": {"Mo": [2.6, 2.61, 2.64, 2.66, 2.83, 2.96, 2.97, 2.98, 3.05, 3.06]}, "next_atom_beyond_those_A": 3.35, "Voronoi_volume_A3": 17.0, "Bader_charge_e": -0.68}, "top_over_its_two_ends_eV": {"r²SCAN": [2.3, 0.89]}, "top_over_the_lowest_form_eV": {"r²SCAN": 2.3}}], "lowest_route_in_any_direction": {"hops_in_a_repeat": 4, "repeat_A": 3.15, "highest_hop": 1, "migration_barrier_eV": {"r²SCAN": 2.3, "PBEsol": 2.03, "RPBE": 2.01}}}, {"defect": "Br as an interstitial, or on a site beside an interstitial Mo atom", "searched": {"PET-MAD": {"starts": 65, "forms": 6, "paths": 272}, "r²SCAN": {"forms": 2, "paths": 1, "further_tops_looked_at": 6}}, "forms": [{"form": "A", "Br": {"neighbours_A": {"Mo": [2.25, 2.28, 2.28, 2.51, 2.53]}, "next_atom_beyond_those_A": 3.05, "Voronoi_volume_A3": 13.8, "from_the_nearest_Mo_site_A": 1.34, "Bader_charge_e": -0.8}, "host_atoms_well_off_their_sites": 1, "over_the_lowest_form_eV": {"r²SCAN": 0.0}}, {"form": "B", "Br": {"neighbours_A": {"Mo": [2.26, 2.26, 2.3, 2.3]}, "next_atom_beyond_those_A": 2.79, "Voronoi_volume_A3": 13.5, "from_the_nearest_Mo_site_A": 1.66, "Bader_charge_e": -0.8}, "over_the_lowest_form_eV": {"r²SCAN": 0.07}}], "lowest_form_over_the_lowest_state_of_Br_here_eV": {"r²SCAN": 5.1, "PBEsol": 5.25, "RPBE": 4.87}, "main_hops": [{"hop": 1, "between_forms": ["B", "A"], "atoms_that_move_A": [["Br", 0.79]], "Br_at_the_top": {"neighbours_A": {"Mo": [2.26, 2.27, 2.29, 2.3]}, "next_atom_beyond_those_A": 2.79, "Voronoi_volume_A3": 13.5, "Bader_charge_e": -0.79}, "top_over_its_two_ends_eV": {"r²SCAN": [0.0, 0.06]}, "top_over_the_lowest_form_eV": {"r²SCAN": 0.06}}], "lowest_route_in_any_direction": {"hops_in_a_repeat": 8, "repeat_A": 3.15, "highest_hop": 1, "migration_barrier_eV": {"r²SCAN": 0.06, "PBEsol": 0.12, "RPBE": 0.09}}}], "at_the_interface": [{"defect": "Br on a site", "searched": {"PET-MAD": {"starts": 29, "forms": 13}, "r²SCAN": {"forms": 1}}, "forms": [{"form": "A", "Br": {"height_A": -1.36, "neighbours_A": {"Ti": [2.61], "Mo": [2.83, 2.83, 2.85, 2.85, 2.9, 2.91, 2.93, 2.94, 3.21], "N": [3.13, 3.14, 3.14, 3.15]}, "next_atom_beyond_those_A": 3.83, "Voronoi_volume_A3": 17.7, "from_the_nearest_Mo_site_A": 0.47, "Bader_charge_e": -0.71}, "over_the_lowest_form_eV": {"r²SCAN": 0.0}}], "lowest_form_over_the_lowest_state_of_Br_here_eV": {"r²SCAN": 0.0, "PBEsol": 0.0, "RPBE": 0.0}}, {"defect": "Br in place of Mo, with one Mo vacancy", "searched": {"PET-MAD": {"starts": 197, "forms": 173, "paths": 474}, "r²SCAN": {"forms": 16, "paths": 11, "further_tops_looked_at": 17}}, "forms": [{"form": "A", "Br": {"height_A": -1.37, "neighbours_A": {"Ti": [2.58], "Mo": [2.74, 2.75, 2.76, 2.8, 3.0, 3.0, 3.01, 3.01, 3.17], "N": [3.14, 3.14, 3.16, 3.16]}, "next_atom_beyond_those_A": 3.8, "Voronoi_volume_A3": 17.6, "from_the_nearest_Mo_site_A": 0.45, "Bader_charge_e": -0.7}, "emptiest_Mo_site_before_it_was_emptied": {"height_A": -0.82, "neighbours_A": {"N": [2.04]}, "next_atom_beyond_those_A": 2.52, "Voronoi_volume_A3": 15.1}, "nearest_atom_to_that_site_now_A": 1.51, "Br_to_that_A": 4.67, "host_atoms_well_off_their_sites": 1, "over_the_lowest_form_eV": {"r²SCAN": 0.0}}, {"form": "B", "Br": {"height_A": -1.37, "neighbours_A": {"Ti": [2.58], "Mo": [2.74, 2.76, 2.77, 2.79, 2.99, 2.99, 3.02, 3.02, 3.17], "N": [3.15, 3.15, 3.15, 3.16]}, "next_atom_beyond_those_A": 3.8, "Voronoi_volume_A3": 17.6, "from_the_nearest_Mo_site_A": 0.46, "Bader_charge_e": -0.7}, "emptiest_Mo_site_before_it_was_emptied": {"height_A": -0.82, "neighbours_A": {"N": [2.03]}, "next_atom_beyond_those_A": 2.51, "Voronoi_volume_A3": 15.1}, "nearest_atom_to_that_site_now_A": 1.45, "Br_to_that_A": 4.66, "host_atoms_well_off_their_sites": 1, "over_the_lowest_form_eV": {"r²SCAN": 0.05}}, {"form": "C", "Br": {"height_A": -1.28, "neighbours_A": {"Ti": [2.55], "Mo": [2.61, 2.67, 2.79, 2.85, 3.07, 3.13], "N": [3.09, 3.12, 3.16]}, "next_atom_beyond_those_A": 3.26, "Voronoi_volume_A3": 18.6, "from_the_nearest_Mo_site_A": 1.1, "Bader_charge_e": -0.67}, "emptiest_Mo_site_before_it_was_emptied": {"height_A": -0.82, "neighbours_A": {"N": [2.04]}, "next_atom_beyond_those_A": 2.52, "Voronoi_volume_A3": 15.1}, "nearest_atom_to_that_site_now_A": 1.58, "Br_to_that_A": 4.4, "host_atoms_well_off_their_sites": 1, "over_the_lowest_form_eV": {"r²SCAN": 0.82}}, {"form": "D", "Br": {"height_A": -1.39, "neighbours_A": {"Ti": [2.67], "Mo": [2.79, 2.8, 2.85, 2.86, 2.92, 2.94, 3.14, 3.23], "N": [2.99, 3.2, 3.21]}, "next_atom_beyond_those_A": 3.54, "Voronoi_volume_A3": 19.4, "from_the_nearest_Mo_site_A": 0.73, "Bader_charge_e": -0.71}, "emptiest_Mo_site_before_it_was_emptied": {"height_A": -1.83, "neighbours_A": {"Ti": [2.56], "Mo": [2.6, 2.61, 2.61, 2.61, 2.74, 2.86, 2.86, 2.86, 2.86]}, "next_atom_beyond_those_A": 3.54, "Voronoi_volume_A3": 15.3}, "nearest_atom_to_that_site_now_A": 2.3, "Br_to_that_A": 3.52, "over_the_lowest_form_eV": {"r²SCAN": 1.58}}], "lowest_form_over_the_lowest_state_of_Br_here_eV": {"r²SCAN": 0.34, "PBEsol": 0.38, "RPBE": 0.24}, "main_hops": [{"hop": 1, "between_forms": ["one that isn't listed", "one that isn't listed"], "atoms_that_move_A": [["Mo", 2.18], ["Mo", 1.74]], "Mo_at_the_top": {"height_A": -0.91, "neighbours_A": {"N": [2.12], "Mo": [2.49, 2.53, 2.72], "Ti": [2.66]}, "next_atom_beyond_those_A": 2.88, "Voronoi_volume_A3": 16.9, "Bader_charge_e": 0.05}, "top_over_the_lowest_form_eV": {"r²SCAN": 2.02}}, {"hop": 2, "between_forms": ["D", "C"], "atoms_that_move_A": [["Mo", 2.36], ["Mo", 1.86]], "Mo_at_the_top": {"height_A": -1.06, "neighbours_A": {"N": [2.28], "Mo": [2.41, 2.74], "Ti": [2.63]}, "next_atom_beyond_those_A": 2.97, "Voronoi_volume_A3": 18.4, "Bader_charge_e": 0.05}, "top_over_its_two_ends_eV": {"r²SCAN": [0.46, 1.22]}, "top_over_the_lowest_form_eV": {"r²SCAN": 2.04}}], "lowest_route_along_[010]": {"hops_in_a_repeat": 20, "repeat_A": {"[010]": 6.3, "[-100]": 6.3}, "highest_hop": 2, "migration_barrier_eV": {"r²SCAN": 2.04, "PBEsol": 2.08, "RPBE": 1.88}}, "lowest_route_along_[-100]": {"hops_in_a_repeat": 20, "repeat_A": {"[010]": 6.3, "[-100]": 6.3}, "highest_hop": 2, "migration_barrier_eV": {"r²SCAN": 2.04, "PBEsol": 2.08, "RPBE": 1.88}}}, {"defect": "Br as an interstitial, or on a site beside an interstitial Mo atom", "searched": {"PET-MAD": {"starts": 240, "forms": 121, "paths": 886}, "r²SCAN": {"forms": 17, "paths": 9, "further_tops_looked_at": 24}}, "forms": [{"form": "A", "Br": {"height_A": -1.09, "neighbours_A": {"Mo": [2.5, 2.54, 2.64, 2.64, 3.22, 3.22], "Ti": [2.65, 2.98], "N": [2.88, 2.88]}, "next_atom_beyond_those_A": 3.62, "Voronoi_volume_A3": 17.6, "from_the_nearest_Mo_site_A": 1.24, "Bader_charge_e": -0.69}, "Mo_atom_farthest_off_a_site": {"height_A": -0.86, "neighbours_A": {"N": [2.47, 2.47], "Mo": [2.49, 2.61, 2.61], "Br": [2.5], "Ti": [2.61, 2.74]}, "next_atom_beyond_those_A": 3.21, "Voronoi_volume_A3": 15.2, "from_the_nearest_Mo_site_A": 1.78}, "Br_to_that_A": 2.5, "host_atoms_well_off_their_sites": 1, "over_the_lowest_form_eV": {"r²SCAN": 0.0}}, {"form": "B", "Br": {"height_A": -1.11, "neighbours_A": {"Mo": [2.5, 2.54, 2.64, 2.64, 3.18, 3.2], "Ti": [2.66, 3.02], "N": [2.88, 2.89]}, "next_atom_beyond_those_A": 3.62, "Voronoi_volume_A3": 17.6, "from_the_nearest_Mo_site_A": 1.2, "Bader_charge_e": -0.69}, "Mo_atom_farthest_off_a_site": {"height_A": -0.85, "neighbours_A": {"N": [2.48, 2.48], "Mo": [2.49, 2.61, 2.61], "Br": [2.5], "Ti": [2.6, 2.75]}, "next_atom_beyond_those_A": 3.17, "Voronoi_volume_A3": 15.1, "from_the_nearest_Mo_site_A": 1.81}, "Br_to_that_A": 2.5, "host_atoms_well_off_their_sites": 1, "over_the_lowest_form_eV": {"r²SCAN": 0.1}}, {"form": "C", "Br": {"height_A": -0.84, "neighbours_A": {"Ti": [2.41, 2.89], "Mo": [2.45, 2.47, 2.54, 2.54, 2.86, 2.86], "N": [2.68, 2.69]}, "next_atom_beyond_those_A": 3.57, "Voronoi_volume_A3": 14.2, "from_the_nearest_Mo_site_A": 2.0, "Bader_charge_e": -0.79}, "over_the_lowest_form_eV": {"r²SCAN": 0.33}}, {"form": "D", "Br": {"height_A": -1.33, "neighbours_A": {"Mo": [2.43, 2.43, 2.45, 2.47, 2.66, 3.04], "Ti": [2.68], "N": [2.91]}, "next_atom_beyond_those_A": 3.21, "Voronoi_volume_A3": 15.6, "from_the_nearest_Mo_site_A": 1.44, "Bader_charge_e": -0.77}, "host_atoms_well_off_their_sites": 1, "over_the_lowest_form_eV": {"r²SCAN": 1.48}}], "lowest_form_over_the_lowest_state_of_Br_here_eV": {"r²SCAN": 1.74, "PBEsol": 1.95, "RPBE": 1.64}, "main_hops": [{"hop": 1, "between_forms": ["C", "D"], "atoms_that_move_A": [["Br", 1.54], ["Mo", 1.28], ["Mo", 1.09], ["Mo", 1.07]], "Br_at_the_top": {"height_A": -1.19, "neighbours_A": {"Mo": [2.45, 2.45, 2.46, 2.57, 2.76, 2.89], "Ti": [2.55], "N": [3.0]}, "next_atom_beyond_those_A": 3.08, "Voronoi_volume_A3": 15.6, "Bader_charge_e": -0.77}, "top_over_its_two_ends_eV": {"r²SCAN": [1.43, 0.29]}, "top_over_the_lowest_form_eV": {"r²SCAN": 1.76}}], "lowest_route_along_[010]": {"hops_in_a_repeat": 12, "repeat_A": {"[010]": 6.3, "[-100]": 6.3}, "highest_hop": 1, "migration_barrier_eV": {"r²SCAN": 1.76, "PBEsol": 1.53, "RPBE": 1.63}}, "lowest_route_along_[-100]": {"hops_in_a_repeat": 12, "repeat_A": {"[010]": 6.3, "[-100]": 6.3}, "highest_hop": 1, "migration_barrier_eV": {"r²SCAN": 1.76, "PBEsol": 1.53, "RPBE": 1.63}}}], "result": {"in the perfect crystal": {"carried_in_r²SCAN_by": "Br in place of Mo, with one Mo vacancy", "activation_energy_eV": {"r²SCAN": 3.97, "PBEsol": 3.99, "RPBE": 3.63}}, "along [010]": {"carried_in_r²SCAN_by": "Br in place of Mo, with one Mo vacancy", "activation_energy_eV": {"r²SCAN": 2.38, "PBEsol": 2.46, "RPBE": 2.12}}, "along [-100]": {"carried_in_r²SCAN_by": "Br in place of Mo, with one Mo vacancy", "activation_energy_eV": {"r²SCAN": 2.38, "PBEsol": 2.46, "RPBE": 2.12}}, "segregation_energy_eV_negative_if_bound": {"r²SCAN": -3.02, "PBEsol": -2.44, "RPBE": -2.57}, "easiest_top_over_the_lowest_state_in_the_perfect_crystal_eV": {"r²SCAN": -0.64, "PBEsol": 0.01, "RPBE": -0.45}, "easiest_direction_less_the_perfect_crystal_eV": {"r²SCAN": -1.59, "PBEsol": -1.54, "RPBE": -1.51}, "agreement": "The methods agree on the sign. In r²SCAN, PBEsol and RPBE the activation energy is lower along the interface. They span 0.08 eV, or 5% of the largest.", "with_the_segregation_energy_counted": {"about": "That difference plus the segregation energy is the change in the activation energy of the flux of Br, while it's dilute and in equilibrium with the perfect crystal. A strongly bound one soon fills its sites, and then gains less.", "easiest_direction_less_the_perfect_crystal_eV": {"r²SCAN": -4.61, "PBEsol": -3.98, "RPBE": -4.08}, "agreement": "The methods agree on the sign. In r²SCAN, PBEsol and RPBE that flux has a lower activation energy along the interface. They span 0.63 eV, or 14% of the largest."}, "log10_rates": {"about": "The common logarithm of (kT/h) exp(−E/kT), per second, with that activation energy as E. The prefactor is assumed, and entropies and correlation are left out, so it may be off by a few powers of ten.", "at_100_C": {"easiest direction": {"r²SCAN": -19.3, "PBEsol": -20.3, "RPBE": -15.7, "spread": 4.6}, "perfect crystal": {"r²SCAN": -40.7, "PBEsol": -41.0, "RPBE": -36.1, "spread": 4.9}}, "at_400_C": {"easiest direction": {"r²SCAN": -4.7, "PBEsol": -5.3, "RPBE": -2.7, "spread": 2.6}, "perfect crystal": {"r²SCAN": -16.6, "PBEsol": -16.7, "RPBE": -14.0, "spread": 2.7}}}}, "structures": {"of": "Br in place of Mo, with one Mo vacancy, at the interface, relaxed in r²SCAN", "cell_A": [[6.3013, 6.3013, 0.0], [-6.3013, 6.3013, 0.0], [-0.3913, -0.3913, 23.6406]], "interface_at_z_A": 11.82, "symbols": "Ti N Ti N Ti N Ti N Ti N Ti N Ti N Ti N Ti N Mo Mo Mo Mo Mo Mo Mo Mo Ti N Ti N Ti N Ti N Ti N Ti N Ti N Ti N Ti N Ti N Ti N Ti N Ti N Ti N Ti N Ti N Ti N Ti N Ti N Ti N Ti N Ti N Ti N Ti N Ti N Ti N Ti N Mo Mo Mo Mo Mo Mo Mo Mo Mo Mo Mo Mo Mo Mo Mo Mo Mo Mo Mo Mo Mo Mo Mo Mo Mo Mo Mo Mo Mo Mo Mo Mo Mo Mo Mo Mo Mo Mo Mo Mo Mo Mo Mo Mo Mo Mo Mo Mo Mo Mo Mo Mo Mo Mo Mo Mo Mo Mo Mo Mo Mo Mo Mo Mo Br", "lowest_form_A": [[6.43, -4.07, 19.22], [6.33, -6.25, 19.46], [2.11, 0.07, 19.35], [2.19, -2.01, 19.34], [4.27, -2.09, 19.35], [4.25, -4.17, 19.46], [10.57, 0.07, 19.35], [10.54, -2.02, 19.36], [6.41, 4.2, 19.25], [6.34, 2.15, 19.35], [8.4, 2.21, 19.25], [8.48, 0.04, 19.36], [8.42, -2.08, 19.26], [2.19, 2.15, 19.35], [4.27, 2.18, 19.27], [4.27, 0.07, 19.15], [6.38, 0.07, 19.27], [6.35, -2.0, 19.35], [5.86, 5.15, 21.56], [5.78, -4.72, 21.58], [9.35, 1.66, 21.56], [2.71, -1.48, 21.5], [2.71, 1.81, 21.5], [9.28, -1.22, 21.51], [6.01, -1.49, 21.5], [6.02, 1.83, 21.51], [6.36, 2.16, 13.03], [6.38, 0.05, 12.77], [8.44, 0.08, 12.89], [8.49, -2.01, 12.88], [4.28, 4.25, 12.89], [4.25, 2.18, 12.77], [4.33, 0.13, 12.94], [4.26, -2.05, 13.01], [6.4, -2.08, 12.94], [6.36, -4.14, 12.86], [8.42, -4.1, 12.94], [2.15, 0.07, 13.01], [2.08, -2.12, 12.96], [8.47, 2.14, 12.8], [4.3, -4.18, 12.95], [10.57, 0.07, 12.99], [6.32, -6.2, 12.96], [6.34, 4.28, 12.8], [6.37, 0.05, 15.01], [6.37, -2.03, 15.04], [8.48, -2.02, 15.05], [2.16, 2.17, 15.04], [4.25, 2.17, 15.01], [4.26, 0.07, 15.02], [4.26, -2.04, 15.01], [4.26, -4.14, 15.07], [6.36, -4.14, 15.07], [0.05, 0.06, 15.07], [2.16, 0.06, 15.01], [2.16, -2.04, 15.05], [8.47, 2.15, 15.05], [8.46, 0.06, 15.03], [10.54, 0.04, 15.06], [10.56, -2.04, 15.03], [6.35, 4.27, 15.05], [6.36, 2.16, 15.06], [6.34, -2.02, 17.18], [6.36, -4.14, 17.17], [2.17, 2.15, 17.18], [2.15, 0.06, 17.2], [4.25, 0.05, 17.18], [4.26, -2.05, 17.2], [4.26, -4.16, 17.24], [10.57, 0.07, 17.23], [6.34, -6.24, 17.24], [6.36, 4.26, 17.18], [2.18, -2.02, 17.18], [8.46, 2.16, 17.18], [8.49, 0.06, 17.21], [8.46, -2.04, 17.17], [10.56, -2.01, 17.21], [4.26, 2.17, 17.17], [6.35, 2.15, 17.12], [6.37, 0.06, 17.17], [1.26, 0.19, 23.04], [7.54, -2.96, 23.01], [4.39, -2.94, 23.04], [4.38, 0.19, 22.96], [4.39, 3.32, 23.0], [10.68, 0.18, 23.2], [7.52, 0.19, 23.0], [7.53, 3.33, 23.02], [3.21, 2.15, 0.99], [9.49, -1.01, 1.0], [6.35, -0.99, 0.99], [6.34, 2.15, 1.0], [6.36, 5.29, 1.01], [6.36, -4.14, 1.02], [9.49, 2.16, 1.01], [3.21, -0.99, 1.0], [4.77, 3.72, 2.54], [11.07, 0.57, 2.63], [7.92, 0.57, 2.54], [7.92, 3.73, 2.56], [1.63, 0.58, 2.56], [7.92, -2.57, 2.57], [4.77, -2.57, 2.56], [4.77, 0.57, 2.53], [9.49, 2.15, 4.16], [3.19, -1.0, 4.18], [6.34, 5.3, 4.16], [6.35, -4.15, 4.17], [6.34, -1.0, 4.16], [6.34, 2.15, 4.18], [3.2, 2.15, 4.16], [9.49, -1.01, 4.18], [4.76, -2.57, 5.72], [4.76, 0.57, 5.73], [1.62, 0.57, 5.72], [7.92, -2.58, 5.76], [7.92, 0.57, 5.7], [7.92, 3.73, 5.74], [4.76, 3.73, 5.7], [11.07, 0.57, 5.78], [6.36, -0.99, 7.32], [6.34, 2.14, 7.28], [3.2, 2.17, 7.32], [9.49, -1.01, 7.37], [9.48, 2.12, 7.32], [3.19, -1.0, 7.39], [6.32, 5.28, 7.32], [6.34, -4.16, 7.3], [7.9, 0.57, 8.82], [7.99, 3.8, 8.95], [4.77, 3.71, 8.82], [11.05, 0.56, 9.03], [4.87, -2.69, 8.77], [4.7, 0.5, 8.94], [1.51, 0.67, 8.77], [7.92, -2.58, 9.01], [9.36, 2.01, 10.5], [2.29, -0.11, 11.02], [6.21, 5.17, 10.5], [6.33, -4.16, 10.58], [6.43, -0.84, 10.51], [3.35, 2.23, 10.51], [4.09, -1.9, 11.02], [9.4, -1.1, 10.56], [6.37, 2.17, 10.45]], "top_of_the_easiest_route_A": [[6.43, -4.07, 19.22], [6.33, -6.25, 19.46], [2.11, 0.07, 19.35], [2.19, -2.01, 19.34], [4.27, -2.09, 19.35], [4.25, -4.17, 19.46], [10.57, 0.07, 19.35], [10.54, -2.02, 19.36], [6.41, 4.2, 19.25], [6.34, 2.15, 19.35], [8.4, 2.21, 19.25], [8.48, 0.04, 19.36], [8.42, -2.08, 19.26], [2.19, 2.15, 19.35], [4.27, 2.18, 19.27], [4.27, 0.07, 19.15], [6.38, 0.07, 19.27], [6.35, -2.0, 19.35], [5.86, 5.15, 21.56], [5.78, -4.72, 21.58], [9.35, 1.66, 21.56], [2.71, -1.48, 21.5], [2.71, 1.81, 21.5], [9.28, -1.22, 21.51], [6.01, -1.49, 21.5], [6.02, 1.83, 21.51], [6.24, 2.24, 12.99], [6.23, 0.17, 12.93], [8.39, 0.18, 13.0], [8.28, -1.98, 13.0], [4.08, 4.28, 12.89], [4.08, 2.22, 12.87], [4.16, 0.16, 12.92], [4.12, -1.96, 12.77], [6.14, -1.98, 12.96], [6.2, -4.1, 12.83], [8.3, -4.08, 12.93], [2.0, 0.1, 13.03], [2.09, -2.08, 13.01], [8.36, 2.2, 13.03], [4.12, -4.09, 13.05], [10.41, 0.12, 12.92], [6.11, -6.2, 12.98], [6.21, 4.29, 12.99], [6.28, 0.1, 15.03], [6.26, -2.0, 15.05], [8.35, -2.0, 15.04], [2.06, 2.2, 15.05], [4.14, 2.2, 15.06], [4.16, 0.1, 15.02], [4.17, -1.99, 15.02], [4.17, -4.11, 15.1], [6.28, -4.1, 15.07], [-0.04, 0.09, 15.08], [2.06, 0.1, 15.03], [2.07, -2.0, 15.08], [8.36, 2.2, 15.13], [8.36, 0.1, 15.07], [10.46, 0.08, 15.09], [10.46, -2.0, 15.05], [6.26, 4.3, 15.06], [6.26, 2.2, 15.08], [6.29, -2.01, 17.18], [6.31, -4.12, 17.17], [2.13, 2.16, 17.2], [2.1, 0.08, 17.2], [4.2, 0.06, 17.2], [4.21, -2.03, 17.2], [4.22, -4.14, 17.21], [10.52, 0.08, 17.23], [6.29, -6.22, 17.23], [6.31, 4.28, 17.19], [2.14, -1.99, 17.19], [8.42, 2.18, 17.21], [8.45, 0.07, 17.21], [8.41, -2.02, 17.17], [10.51, -1.99, 17.23], [4.21, 2.18, 17.18], [6.3, 2.17, 17.19], [6.32, 0.08, 17.18], [1.33, 0.17, 23.02], [7.62, -2.98, 22.99], [4.46, -2.96, 23.03], [4.46, 0.17, 22.94], [4.46, 3.3, 22.98], [10.75, 0.16, 23.18], [7.59, 0.17, 22.99], [7.61, 3.3, 23.0], [3.35, 2.1, 0.96], [9.63, -1.06, 0.98], [6.49, -1.03, 0.98], [6.48, 2.1, 0.98], [6.5, 5.24, 1.0], [6.5, -4.18, 1.0], [9.62, 2.12, 1.01], [3.34, -1.03, 0.98], [4.97, 3.66, 2.52], [11.28, 0.51, 2.59], [8.12, 0.51, 2.52], [8.12, 3.66, 2.54], [1.83, 0.51, 2.53], [8.12, -2.64, 2.52], [4.97, -2.63, 2.53], [4.97, 0.52, 2.5], [9.76, 2.07, 4.17], [3.46, -1.09, 4.13], [6.62, 5.21, 4.16], [6.61, -4.24, 4.13], [6.61, -1.09, 4.13], [6.62, 2.06, 4.13], [3.46, 2.07, 4.11], [9.76, -1.08, 4.13], [5.09, -2.69, 5.68], [5.1, 0.46, 5.66], [1.94, 0.46, 5.67], [8.26, -2.68, 5.66], [8.25, 0.47, 5.68], [8.24, 3.61, 5.72], [5.11, 3.62, 5.68], [11.39, 0.47, 5.71], [6.77, -1.15, 7.26], [6.76, 1.98, 7.31], [3.59, 2.03, 7.22], [9.9, -1.11, 7.27], [9.86, 2.02, 7.3], [3.58, -1.16, 7.26], [6.75, 5.16, 7.34], [6.71, -4.28, 7.26], [8.31, 0.36, 8.87], [8.26, 3.74, 8.94], [5.18, 3.45, 8.78], [11.63, 0.44, 8.83], [5.26, -2.7, 8.79], [5.15, 0.33, 8.76], [2.19, 0.55, 8.74], [8.43, -2.78, 8.75], [1.73, -0.12, 11.05], [6.31, 4.22, 10.91], [6.72, -4.15, 10.62], [7.9, -1.76, 10.98], [6.39, 0.85, 10.76], [3.72, 2.13, 10.61], [10.18, -1.07, 10.3], [4.02, -1.22, 10.52], [10.07, 2.1, 10.44]]}, "notes_on_the_results": {"doubts": ["For Br in place of Mo, with one Mo vacancy, at the interface: at its highest point in either direction the two sides have sheared by 0.4 Å, which one defect couldn't do to a wide interface, so that barrier may depend on the cell's width."]}, "run_times": ["search for forms and paths on the learned potential PET-MAD, 39 runs (127 to 147 atoms): 2 to 4,480 s each on 8 vCPUs (AMD EPYC 9755).", "search for forms and paths on the learned potential PET-MAD, 2 runs (145 to 147 atoms): 4,309 to 9,353 s each on 16 vCPUs (AMD EPYC 9755).", "force constants on the learned potential PET-MAD, from which DFT's optimiser starts, 24 runs (145 to 147 atoms): 49 to 343 s each on 8 vCPUs (AMD EPYC 9755).", "r²SCAN relaxations of forms, paths and saddles in the DFT code, 33 runs (145 to 147 atoms): 12 to 242 s each on one H100.", "r²SCAN single point, with a search for lower electronic states, in the DFT code, 19 runs (127 to 147 atoms): 35 to 50 s each on one H100.", "PBEsol stresses of the perfect crystal, for its lattice, in the DFT code (1 atoms): 5 s on 16 vCPUs (AMD EPYC).", "PBEsol single point, with a search for lower electronic states, in the DFT code, 12 runs (127 to 147 atoms): 25 to 42 s each on one H100.", "RPBE stresses of the perfect crystal, for its lattice, in the DFT code (1 atoms): 4 s on 16 vCPUs (AMD EPYC).", "RPBE single point, with a search for lower electronic states, in the DFT code, 12 runs (127 to 147 atoms): 19 to 32 s each on one H100.", "r²SCAN single point, with a search for lower electronic states, in the DFT code (146 atoms): 46 s on one H200.", "PBEsol single point, with a search for lower electronic states, in the DFT code (146 atoms): 37 s on one H200.", "RPBE single point, with a search for lower electronic states, in the DFT code (146 atoms): 33 s on one H200.", "r²SCAN relaxations of forms, paths and saddles in the DFT code, 9 runs (127 to 129 atoms): 713 to 4,881 s each on 8 vCPUs (AMD EPYC 9755).", "r²SCAN single point, with a search for lower electronic states, in the DFT code (128 atoms): 387 s on 16 vCPUs (AMD EPYC).", "PBEsol single point, with a search for lower electronic states, in the DFT code (128 atoms): 217 s on 16 vCPUs (AMD EPYC).", "RPBE single point, with a search for lower electronic states, in the DFT code (128 atoms): 160 s on 16 vCPUs (AMD EPYC)."]}